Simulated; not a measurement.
{"material": "amorphous Hf₅₁Ti₂₈Si₁₄La₇ oxide", "family": "amorphous high-κ oxides", "design": {"base": "Hf", "second": "Si", "second_percent": 14, "third": "La", "third_percent": 7, "fourth": "Ti", "fourth_percent": 28, "nitrogen": 0}, "nominal_atomic_percent": {"Hf": 17.2, "La": 2.36, "O": 66.27, "Si": 4.72, "Ti": 9.44}, "method": "One cell of this glass, which learned potentials quenched from the melt and DFT then relaxed. One cell's values scatter about the glass's. Springs kept the hot anions from pairing. So fast a quench leaves more disorder than a real glass has, and the composition may really crystallise or unmix. VASP then calculated the cells in r²SCAN+rVV10 at one k-point, without spin. A cell counts as relaxed if no force is over 0.15 eV/Å. A learned potential proposes how the ions follow a strain or a field, and directions in which it slides are pinned. That can leave one cell's modulus a fifth too high. The moduli are Voigt's averages, an upper bound. Neighbours are counted within 1.32 times the cation's usual distance to its three nearest anions, and their means are over the cations. The mean bond length averages each kind of bond's median. The formation energy is from the elements' crystals and molecules, whose runs had their own cutoff and k-meshes, with no correction. The electrons' responses are plain r²SCAN's. The spectrum is of independent electrons on a finer mesh, with the empty bands raised by HSE06's shift. Tauc's line is fitted where α is 30,000 to 200,000 per cm, and no gap is given where it ends well below the cells' lowest transitions. The index is at 633 nm, from ε∞ in a finite field, with that spectrum's dispersion.", "check_against_measurements": {"summary": "Against measurements on dense films and bulk glasses of oxides and oxynitrides, this method's mean error, and its root-mean-square error in a change, were: density 1% low and 5% (45 cases); Young's modulus 18% low and 21% (29 cases); index 1% high and 3% (34 cases); dielectric constant κ 3% low and 37% (76 cases); Tauc gap 13% low and 23% (31 cases, and 1 with no value). Over amorphous materials of all sorts, they were 1% high and 2% for 50 bond lengths, and 1% high and 13% for 53 coordination numbers. No formation energy or thermal conductivity was compared.", "properties": {"density": {"bar": "met", "least_change_taken_as_resolved": "12%"}, "Young's modulus": {"bar": "missed, with an error in a change of 21% (23% among films), against a bar of 11% and 64% for predicting no change", "least_change_taken_as_resolved": "26%"}, "refractive index": {"bar": "missed, with an error in a change of 4.1% among films, against a bar of 3.5% and 19% for predicting no change", "least_change_taken_as_resolved": "7%"}, "dielectric constant κ": {"bar": "missed, with an error in a change of 37% (45% among films), against a bar of 15% and 90% for predicting no change", "least_change_taken_as_resolved": "57%"}, "Tauc gap": {"bar": "missed, with an error in a change of 23%, against a bar of 9% and 39% for predicting no change", "least_change_taken_as_resolved": "26%"}, "mean bond length": {"bar": "missed, with an error in a change of 2.7% among films, against a bar of 2% and 22% for predicting no change", "least_change_taken_as_resolved": "4%"}, "mean coordination number": {"bar": "missed, with an error in a change of 13% (15% among films), against a bar of 10% and 69% for predicting no change", "least_change_taken_as_resolved": "17%"}}}, "atoms_in_the_cell": {"Hf": 17, "La": 2, "O": 67, "Si": 5, "Ti": 10}, "density_g_per_cm3": 6.352, "youngs_modulus_gpa": 106.003, "mean_coordination": 5.706, "mean_bond_length_angstrom": 2.022, "formation_energy_ev_per_atom": -3.469, "static_dielectric_constant": 16.752, "refractive_index": 2.033, "tauc_gap_ev": 4.517, "bulk_modulus_gpa": 75.057, "shear_modulus_gpa": 41.911, "electronic_dielectric_constant": 3.993, "hse06_gap_between_levels_at_gamma_ev": 4.443, "failures": [], "structure_from_the_learned_potential": {"cubic_cell_side_angstrom": 10.952, "positions_angstrom": {"Hf": [[8.447, 6.813, 7.31], [2.191, 10.715, 6.003], [8.261, 5.672, 1.728], [2.105, 7.838, 1.123], [0.583, 0.087, 3.015], [8.278, 9.64, 8.827], [4.266, 8.136, 4.117], [5.468, 9.343, 6.79], [5.007, 5.629, 2.152], [10.632, 2.553, 5.756], [2.337, 8.651, 8.962], [3.395, 10.84, 1.675], [10.091, 5.582, 4.498], [10.069, 7.74, 10.778], [0.572, 2.888, 8.957], [2.971, 2.119, 3.782], [6.535, 8.525, 1.173]], "La": [[3.173, 5.303, 9.961], [0.474, 3.315, 1.485]], "O": [[7.717, 5.324, 8.323], [2.226, 1.593, 1.903], [7.666, 3.977, 0.509], [5.112, 10.557, 8.349], [6.824, 4.924, 3.176], [3.507, 9.288, 5.726], [1.527, 6.846, 8.569], [5.705, 7.623, 2.84], [6.064, 4.306, 6.086], [1.488, 10.127, 1.317], [5.192, 7.332, 5.867], [9.7, 9.815, 7.402], [10.374, 6.594, 6.442], [8.944, 9.04, 5.003], [9.761, 4.618, 2.63], [9.246, 7.711, 8.962], [7.064, 10.571, 6.45], [6.356, 6.447, 0.829], [0.636, 1.904, 4.117], [9.942, 3.135, 10.297], [2.07, 4.125, 7.94], [0.332, 10.29, 5.202], [8.093, 5.952, 5.472], [3.267, 6.076, 1.283], [7.091, 8.317, 7.634], [4.605, 1.182, 2.967], [4.638, 5.552, 7.864], [5.047, 3.71, 1.42], [5.294, 10.071, 1.757], [9.082, 3.657, 5.017], [2.434, 0.008, 3.803], [5.724, 1.295, 10.569], [3.296, 3.708, 5.27], [9.233, 0.721, 5.51], [9.455, 9.803, 10.528], [10.496, 9.325, 2.726], [1.924, 10.185, 7.842], [3.86, 6.123, 3.841], [0.925, 6.304, 3.899], [8.132, 0.628, 8.911], [7.381, 3.063, 9.067], [5.278, 4.233, 9.839], [3.773, 10.559, 10.625], [3.423, 1.311, 5.752], [1.643, 3.654, 10.487], [3.139, 8.777, 2.596], [0.625, 0.995, 9.811], [0.498, 6.754, 0.898], [8.499, 7.875, 1.195], [7.404, 2.137, 6.745], [6.448, 9.606, 10.32], [7.557, 9.823, 2.576], [10.565, 4.796, 8.449], [6.99, 1.298, 4.256], [4.617, 2.802, 7.784], [10.534, 0.942, 1.461], [4.013, 8.019, 7.91], [1.258, 1.941, 7.005], [8.992, 6.879, 3.336], [2.663, 6.275, 6.206], [0.832, 8.883, 10.359], [5.584, 9.753, 4.562], [2.216, 3.952, 3.09], [9.244, 5.805, 10.854], [0.599, 4.388, 5.625], [9.742, 2.391, 7.71], [3.302, 7.849, 10.526]], "Si": [[8.222, 2.006, 8.161], [9.8, 10.103, 5.851], [7.566, 0.92, 5.696], [5.258, 10.789, 9.959], [4.074, 6.723, 6.9]], "Ti": [[8.739, 4.372, 9.85], [7.332, 4.419, 4.888], [3.075, 2.867, 6.834], [0.086, 10.777, 0.022], [8.937, 8.7, 3.176], [6.061, 10.904, 3.294], [0.79, 5.646, 7.37], [2.296, 5.254, 4.407], [6.034, 3.098, 0.059], [5.868, 4.119, 7.955]]}}, "structure_relaxed_by_dft": {"cubic_cell_side_angstrom": 10.936, "positions_angstrom": {"Hf": [[8.437, 6.818, 7.293], [2.184, 10.689, 5.99], [8.255, 5.656, 1.719], [2.099, 7.808, 1.143], [0.58, 0.076, 3.016], [8.247, 9.618, 8.83], [4.264, 8.121, 4.114], [5.464, 9.33, 6.765], [5.003, 5.622, 2.17], [10.629, 2.559, 5.749], [2.371, 8.68, 8.99], [3.384, 10.815, 1.675], [10.085, 5.587, 4.497], [10.049, 7.731, 10.774], [0.582, 2.889, 8.942], [2.966, 2.12, 3.777], [6.506, 8.496, 1.15]], "La": [[3.192, 5.293, 9.964], [0.457, 3.286, 1.48]], "O": [[7.707, 5.316, 8.295], [2.2, 1.576, 1.915], [7.655, 3.976, 0.499], [5.107, 10.548, 8.319], [6.817, 4.919, 3.167], [3.508, 9.271, 5.709], [1.538, 6.867, 8.566], [5.703, 7.611, 2.836], [6.051, 4.304, 6.072], [1.48, 10.104, 1.318], [5.188, 7.315, 5.858], [9.678, 9.781, 7.396], [10.364, 6.584, 6.434], [8.913, 9.029, 4.985], [9.743, 4.604, 2.636], [9.22, 7.695, 8.957], [7.054, 10.557, 6.438], [6.325, 6.429, 0.817], [0.642, 1.895, 4.116], [9.932, 3.124, 10.285], [2.071, 4.127, 7.925], [0.328, 10.257, 5.193], [8.075, 5.968, 5.452], [3.254, 6.061, 1.299], [7.075, 8.303, 7.621], [4.594, 1.175, 2.949], [4.642, 5.541, 7.859], [5.025, 3.707, 1.427], [5.275, 10.05, 1.735], [9.075, 3.675, 5.031], [2.436, 10.933, 3.792], [5.694, 1.289, 10.555], [3.302, 3.706, 5.26], [9.228, 0.725, 5.513], [9.433, 9.779, 10.528], [10.463, 9.305, 2.717], [1.95, 10.195, 7.837], [3.856, 6.111, 3.849], [0.934, 6.326, 3.894], [8.134, 0.624, 8.9], [7.374, 3.06, 9.052], [5.282, 4.213, 9.819], [3.738, 10.508, 10.579], [3.402, 1.313, 5.737], [1.642, 3.656, 10.473], [3.134, 8.764, 2.594], [0.624, 0.995, 9.795], [0.464, 6.757, 0.95], [8.464, 7.846, 1.188], [7.391, 2.14, 6.732], [6.43, 9.597, 10.29], [7.534, 9.801, 2.541], [10.563, 4.8, 8.447], [6.996, 1.285, 4.23], [4.634, 2.786, 7.758], [10.51, 0.927, 1.461], [4.005, 8.016, 7.899], [1.25, 1.953, 6.997], [8.979, 6.86, 3.324], [2.653, 6.264, 6.211], [0.832, 8.862, 10.349], [5.577, 9.749, 4.538], [2.203, 3.95, 3.088], [9.24, 5.792, 10.837], [0.612, 4.393, 5.6], [9.73, 2.41, 7.7], [3.324, 7.826, 10.536]], "Si": [[8.215, 2.001, 8.148], [9.778, 10.083, 5.846], [7.558, 0.922, 5.681], [5.234, 10.772, 9.932], [4.071, 6.712, 6.9]], "Ti": [[8.743, 4.372, 9.817], [7.325, 4.431, 4.882], [3.089, 2.867, 6.823], [0.079, 10.759, 0.023], [8.902, 8.675, 3.161], [6.06, 10.891, 3.263], [0.818, 5.662, 7.371], [2.283, 5.248, 4.406], [6.026, 3.092, 0.072], [5.885, 4.109, 7.94]]}}, "run_times": ["melt and quench on the learned potential PET-MAD-S 1.6 (with VASP's single points, to correct its pressure), 6 runs (98 to 101 atoms): 7,170 to 8,062 s each on 4 vCPUs (AMD EPYC).", "r²SCAN+rVV10 relaxation in VASP, 6 runs (98 to 101 atoms): 561 to 4,662 s each on 16 vCPUs (AMD EPYC, Intel Xeon).", "r²SCAN response to a field in VASP, 4 runs (98 to 101 atoms): 1,902 to 3,311 s each on 16 vCPUs (AMD EPYC).", "r²SCAN+rVV10 force constants in VASP, 4 runs (98 to 101 atoms): 946 to 2,301 s each on 16 vCPUs (AMD EPYC).", "r²SCAN+rVV10 elastic constants in VASP, 6 runs (98 to 101 atoms): 1,096 to 1,703 s each on 16 vCPUs (AMD EPYC, Intel Xeon).", "HSE06 levels in VASP, 4 runs (98 to 101 atoms): 229 to 622 s each on 16 vCPUs (AMD EPYC, Intel Xeon).", "r²SCAN optical spectrum in VASP, 4 runs (98 to 101 atoms): 823 to 1,184 s each on 16 vCPUs (AMD EPYC, Intel Xeon)."]}